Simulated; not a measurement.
{"formula": "Ag2Zn2F7", "space_group": "Fd-3m", "property": "Bader charges", "method": {"name": "r²SCAN, with Bader's analysis of the density", "program": "our DFT code", "known_error": "In our tests on over 100 crystals, our DFT code's and VASP's mean charges of an element differed by 0.01 e in the median, and by about 0.3 e at most, in perchlorates, where our DFT code's match a calculation with all the electrons."}, "notes": ["Sites are numbered by element in the order of the structure's list, and are given only where an element's atoms differ by 0.05 e or more.", "A Bader charge is not an oxidation state: in a salt it's usually smaller, and in an alloy it also counts how the atoms share the space.", "Our own script averages the atoms' charges, and gives any maximum of the density on a bond between two like atoms of a non-metal or metalloid to those atoms.", "Electrons between the atoms, as in an electride, count as an atom's unless the density has a maximum there.", "The remaining notes are on the crystal's structure and ground state.", "Without a U, r²SCAN can turn an insulating oxide or halide with moments into a metal.", "r²SCAN can give a metal moments that are too large, or that the real one lacks, and can choose the wrong order."], "caution": "The crystal's structure or ground state is in some doubt; see the notes after the results.", "structure": {"origin_choice": 2, "cell": {"a": 10.372}, "sites": [["Ag", "16c", 0, 0, 0], ["Zn", "16d", 0.5, 0.5, 0.5], ["F", "8a", 0.125, 0.125, 0.125], ["F", "48f", 0.4193, 0.125, 0.125]], "relaxed_in": "r²SCAN", "starting_structure": "a calculated one from the Alexandria database"}, "values": {"mean_charges_e": {"Ag": 1.09, "Zn": 1.52, "F": -0.75}, "charges_of_unlike_sites_e": {"F1": -0.64, "F2": -0.76}, "mean_basin_volumes_Å3": {"Ag": 16.5, "Zn": 8.5, "F": 12.8}}, "ground_state": {"method": "r²SCAN", "program": "our DFT code", "energy_above_hull_meV_per_atom": 11, "magnetic_order": "ferromagnetic"}, "notes_on_the_results": {"notes": ["The remaining notes are on the crystal's structure and ground state.", "The Ag ions lie on a symmetry axis and, by a rough count from the net moment, may have their d level partly filled, and no run started from a Jahn–Teller distortion that alternates from ion to ion. So r²SCAN could have missed a gap that needs such a distortion, or an order of the orbitals or charges.", "The ground state's Fermi level lies about 0.2 eV below a gap of about 2.7 eV, with 2 holes between them for every 22 atoms."]}, "run_times": {"this_property": ["Our DFT code, r²SCAN single point with Bader charges (22 atoms, 8×8×8 k-mesh, spin-polarised): 29 s on 16 vCPUs (AMD EPYC)."]}}